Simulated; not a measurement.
{"formula": "K2BaCeS4", "space_group": "Imma", "property": "Bader charges", "method": {"name": "r²SCAN+rVV10, with Bader's analysis of the density", "program": "our DFT code", "known_error": "In our tests on over 100 crystals, our DFT code's and VASP's mean charges of an element differed by 0.01 e in the median, and by about 0.3 e at most, in perchlorates, where our DFT code's match a calculation with all the electrons."}, "notes": ["A Bader charge is not an oxidation state: in a salt it's usually smaller, and in an alloy it also counts how the atoms share the space.", "Our own script averages the atoms' charges, and gives any maximum of the density on a bond between two like atoms of a non-metal or metalloid to those atoms.", "The remaining notes are on the crystal's structure and ground state.", "r²SCAN leaves the 4f electron of trivalent Ce at the Fermi level, which can make an insulator a metal. A partly filled 4f shell has several states in r²SCAN, and a calculation can end in one that is up to 0.1 eV per atom above the lowest."], "caution": "The crystal's structure or ground state is in some doubt; see the notes after the results.", "structure": {"cell": {"a": 8.514, "b": 8.906, "c": 12.368}, "sites": [["K", "4a", 0, 0, 0], ["K", "4c", 0.25, 0.25, 0.25], ["Ba", "4b", 0, 0, 0.5], ["Ce", "4d", 0.25, 0.25, 0.75], ["S", "8h", 0, 0.0417, 0.7492], ["S", "8i", 0.2471, 0.25, 0.5321]], "relaxed_in": "r²SCAN+rVV10", "starting_structure": "a calculated one from the Alexandria database"}, "values": {"mean_charges_e": {"K": 0.81, "Ba": 1.44, "Ce": 1.98, "S": -1.26}, "mean_basin_volumes_Å3": {"K": 22.0, "Ba": 26.9, "Ce": 19.2, "S": 36.1}}, "ground_state": {"method": "r²SCAN+rVV10", "program": "our DFT code", "energy_above_hull_meV_per_atom": 33, "magnetic_order": "none"}, "notes_on_the_results": {"notes": ["The remaining notes are on the crystal's structure and ground state.", "At its size, the gap in r²SCAN+rVV10 is typically 20 to 40% too narrow, by our tests, and can be under half the real one.", "Its Ce comes out tetravalent, with no moment, which is doubtful in a compound without N, O, F or Cl: in our tests Ce was trivalent in all 30 such compounds that had a gap and a measured structure, though most of their formulas ask for that. So the real crystal, if it exists, may have moments on Ce, and then a narrower gap or none, whatever the method's usual error."]}, "run_times": {"this_property": ["Our DFT code, r²SCAN+rVV10 single point with Bader charges (16 atoms, 108 k-points): 34 s on 16 vCPUs (Intel Xeon)."]}}